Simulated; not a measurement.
{"formula": "Zr2Ni2Al", "space_group": "P4/mbm", "property": "electric field gradients and quadrupole couplings", "method": {"name": "r²SCAN", "program": "our DFT code", "known_error": "In our tests on 74 crystals, 83 quadrupole couplings of various elements lay typically 10% from the measured ones, and within 25% four times in five, though small ones can be far off."}, "notes": ["The gradients are for atoms at rest. Vzz is the tensor's principal value of largest size. A coupling is the size of eQVzz/h, for the isotope's tabulated quadrupole moment Q (Stone, IAEA, INDC(NDS)-0833, 2021).", "The gradient at Ni is less sure than the known error says. In our repeats of gradients over 0.3 × 10²¹ V/m² that passed our other checks, our DFT code's and VASP's sizes differed by over a quarter at 17 of 48 sites of Ni and 12 of 44 of Ir, against 4% of all others."], "caution": "Some of these results are doubtful; see the notes after them.", "structure": {"cell": {"a": 7.005, "c": 3.304}, "sites": [["Zr", "4g", 0.1735, 0.6735, 0], ["Ni", "4h", 0.3735, 0.8735, 0.5], ["Al", "2b", 0, 0, 0.5]], "relaxed_in": "r²SCAN", "starting_structure": "a calculated one from the Alexandria database"}, "values": {"sites": {"Zr": {"Vzz_1e21_V_per_m2": 4.29, "asymmetry": 0.55, "isotope": "91Zr", "quadrupole_coupling_size_MHz": 18.2, "highest_NQR_line_MHz": 5.2}, "Ni": {"Vzz_1e21_V_per_m2": 7.02, "asymmetry": 0.1, "isotope": "61Ni", "quadrupole_coupling_size_MHz": 27.5, "highest_NQR_line_MHz": 13.8}, "Al": {"Vzz_1e21_V_per_m2": 1.97, "asymmetry": 0.0, "Vzz_axis": "along c", "isotope": "27Al", "quadrupole_coupling_size_MHz": 6.98, "highest_NQR_line_MHz": 2.09}}}, "ground_state": {"method": "r²SCAN", "program": "our DFT code", "energy_above_hull_meV_per_atom": 12, "magnetic_order": "none"}, "notes_on_the_results": {"notes": ["By Löwdin's projections, Al's p orbital along the axis of Vzz holds 0.76 electrons, and the two across it 0.93 each on average. These counts move charge from anions to cations, so they compare only between sites with like neighbours, and to about 0.03 electron. In our tests an imbalance of under 0.2 electron followed the gradient poorly.", "At Zr and Ni, a coarser mesh of k-points may change the gradient by up to a quarter, or by 0.04 × 10²¹ V/m² where it is small."]}, "run_times": {"this_property": ["Our DFT code, r²SCAN single point with electric field gradients (10 atoms, 2,430 k-points): 16 s on 16 vCPUs (AMD EPYC).", "Our DFT code, r²SCAN single point with electric field gradients (10 atoms, 1,176 k-points): 28 s on 4 vCPUs (AMD EPYC).", "Our DFT code, r²SCAN single point (10 atoms, 500 k-points): 24 s on 4 vCPUs (AMD EPYC).", "Together these used 7.7 vCPU-minutes."]}}